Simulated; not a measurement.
{"series": "Loss of iBu from Si(iBu)Z3 as a radical, in the gas", "what_changes": "the ligand Z, which stays", "about": "These values are gathered from the members' own records, and the series may have further members that aren't given here. A pair of members is compared in the methods that have both. The methods disagree on it if two put it in opposite orders, each by more than any stated margin, and it's otherwise too close to tell if one is within that margin. Signs are counted likewise. A percentage is null where the mean size is within the margin. Agreement between methods doesn't show that they're right.", "quantities": [{"quantity": "the reaction's enthalpy at 298 K, in kJ/mol", "methods_and_checks": ["Single points, in Gaussian bases, on PBE0-D3(BJ) structures, with shared vibrational and spin–orbit terms. CCSD(T) is in a triple-zeta basis, with MP2's correction to quadruple zeta. A member may never have been made. The check that follows covers only the members that are marked as within it. On 36 measured main-group bond enthalpies (nearly all to H, halogens or alkyls, and none of them to Ga or In), ωB97M-V is off by a mean of 10 kJ/mol (3.1%), and passes the marks that were set beforehand."], "members": [{"member": "SiH3(iBu) (Z = H)", "note": "It's within the check.", "ωB97M-V": 361.0, "PBE0-D3(BJ)": 341.1, "r²SCAN-D4": 323.3, "ωB97M(2)": 361.7, "CCSD(T)": 353.4}, {"member": "SiMe3(iBu) (Z = Me)", "note": "It's within the check.", "ωB97M-V": 378.2, "PBE0-D3(BJ)": 352.3, "r²SCAN-D4": 335.8, "ωB97M(2)": 376.5, "CCSD(T)": 369.7}, {"member": "Si(iBu)4 (Z = iBu, isobutyl)", "note": "It's within the check.", "ωB97M-V": 379.5, "PBE0-D3(BJ)": 348.4, "r²SCAN-D4": 329.9, "ωB97M(2)": 374.4}, {"member": "Si(iBu)F3 (Z = F)", "note": "It's within the check.", "ωB97M-V": 419.3, "PBE0-D3(BJ)": 395.8, "r²SCAN-D4": 379.7, "ωB97M(2)": 415.5, "CCSD(T)": 412.2}, {"member": "Si(iBu)Cl3 (Z = Cl)", "note": "It's within the check.", "ωB97M-V": 387.5, "PBE0-D3(BJ)": 364.1, "r²SCAN-D4": 344.6, "ωB97M(2)": 389.2, "CCSD(T)": 382.0}, {"member": "Si(iBu)(NMe2)3 (Z = NMe2, dimethylamido)", "note": "It's within the check.", "ωB97M-V": 382.7, "PBE0-D3(BJ)": 352.9, "r²SCAN-D4": 332.8, "ωB97M(2)": 378.7, "CCSD(T)": 372.9}, {"member": "Si(iBu)(OMe)3 (Z = OMe, methoxo)", "note": "It's within the check.", "ωB97M-V": 402.9, "PBE0-D3(BJ)": 376.2, "r²SCAN-D4": 357.4, "ωB97M(2)": 398.6, "CCSD(T)": 394.5}], "agreement": {"margin": 4.0, "all methods": {"on_each_member's_sign": {"agree": 7, "disagree": 0}, "on_each_pair's_order": {"agree": 18, "disagree": 0, "too_close_to_tell": 3}}, "PBE0-D3(BJ) against ωB97M-V": {"on_each_member's_sign": {"agree": 7, "disagree": 0}, "on_each_pair's_order": {"agree": 18, "disagree": 0, "too_close_to_tell": 3}, "mean_difference": -25.8, "mean_absolute_difference_as_percent_of_the_mean_size": 6.7, "mean_absolute_difference_in_changes_between_members_as_percent_of_their_mean_size": 21.4}, "r²SCAN-D4 against ωB97M-V": {"on_each_member's_sign": {"agree": 7, "disagree": 0}, "on_each_pair's_order": {"agree": 18, "disagree": 0, "too_close_to_tell": 3}, "mean_difference": -43.9, "mean_absolute_difference_as_percent_of_the_mean_size": 11.3, "mean_absolute_difference_in_changes_between_members_as_percent_of_their_mean_size": 25.7}, "ωB97M(2) against ωB97M-V": {"on_each_member's_sign": {"agree": 7, "disagree": 0}, "on_each_pair's_order": {"agree": 18, "disagree": 0, "too_close_to_tell": 3}, "mean_difference": -2.36, "mean_absolute_difference_as_percent_of_the_mean_size": 0.8, "mean_absolute_difference_in_changes_between_members_as_percent_of_their_mean_size": 14.1}, "CCSD(T) against ωB97M-V": {"on_each_member's_sign": {"agree": 6, "disagree": 0}, "on_each_pair's_order": {"agree": 14, "disagree": 0, "too_close_to_tell": 1}, "mean_difference": -7.82, "mean_absolute_difference_as_percent_of_the_mean_size": 2.0, "mean_absolute_difference_in_changes_between_members_as_percent_of_their_mean_size": 7.2}}}, {"quantity": "the length of the bond that breaks, in Å", "methods_and_checks": ["Relaxed in PBE0-D3(BJ), in the DFT code. On 33 measured gas-phase bond lengths, PBE0-D3(BJ) is off by a mean of 0.009 Å (0.5%), and passes the marks that were set beforehand."], "members": [{"member": "SiH3(iBu) (Z = H)", "PBE0-D3(BJ)": 1.878}, {"member": "SiMe3(iBu) (Z = Me)", "PBE0-D3(BJ)": 1.888}, {"member": "Si(iBu)4 (Z = iBu, isobutyl)", "PBE0-D3(BJ)": 1.893}, {"member": "Si(iBu)F3 (Z = F)", "PBE0-D3(BJ)": 1.836}, {"member": "Si(iBu)Cl3 (Z = Cl)", "PBE0-D3(BJ)": 1.853}, {"member": "Si(iBu)(NMe2)3 (Z = NMe2, dimethylamido)", "PBE0-D3(BJ)": 1.878}, {"member": "Si(iBu)(OMe)3 (Z = OMe, methoxo)", "PBE0-D3(BJ)": 1.857}]}]}